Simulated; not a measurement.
{"step": "Al(C2H5)3I* → Al(C2H5)2I* + C2H5*", "face": "Al₃Sc(111)", "about": "Part of a network of reactions for the thermal atomic layer deposition of Al3Sc on itself. The slab was cut from the crystal at rev-vdW-DF2's lattice (a = 4.094 Å), and is 7.3 Å thick, with its lowest 50% of atoms held and Al and Sc outermost. In rev-vdW-DF2 it had the lowest surface energy of 9 endings of 5 low-index faces that aren't polar, each in its smallest cell, at chemical potentials midway between those of the film's equilibria with its two neighbouring solids. In rev-vdW-DF2's tests of this slab with Cl, CO and an adatom, a finer k-mesh than the energies' moved an energy of adsorption by up to 0.03 eV (2.3%), a wider cell (where the site was the same) by 0.04 eV (2.8%), and more held layers by 0.11 eV (7.6%), where the percentages are of those energies' mean size.", "method": "Plane-wave PAW DFT in our DFT code. rev-vdW-DF2 made the structures and vibrations, from starts that learned potentials proposed, and r²SCAN+rVV10, optB88-vdW and RPBE are single points on those structures. optB88-vdW is close kin to rev-vdW-DF2, so their agreement shows little, and RPBE has no dispersion, so it binds large fragments too weakly. A star marks what is adsorbed. Each fragment is alone in its cell on a clean face, where a film that grows is crowded and rough. Energies are electronic, with no zero-point energy unless they say so. The slab is Al48Sc16, with its lowest 32 atoms held, in a cell of 1.16 nm² by 27.5 Å, with a dipole correction. Its k-mesh is 2×2 shifted for structures and 3×3 shifted for energies, which are extrapolated from a Gaussian smearing of 0.2 eV. Each energy had a search for lower electronic states. rev-vdW-DF2's also tested for a magnet, and the other methods have spin only where it found one. Wavenumbers are with the slab held still, so by the reduced mass the stretch of a bond to one of its atoms is too low, by up to about half where that atom is much the lighter. Reactants and products are each at their lowest found, and apart, from runs that aren't among those timed here. Atoms count as bonded within 1.22 times the sum of their covalent radii plus 0.1 Å, and hollows of different stacking aren't told apart.", "search": "The learned potential PET-MAD began 36 scans and 80 guesses with the bonds half made, and refined the lowest, which it also tried at 24 other places. Another learned potential climbed from 32 copies of the lowest tops. A second search began from a low pose of Al(C2H5)3I* that DFT had relaxed, and DFT also tried pulling that apart. DFT tried 2 of the lowest paths, and a lower one may exist. Moves between sites and conformers are taken to be faster than the step. One calculator jumped between all these structures, which is the likely cause of any warning on its trajectory's energy.", "known_errors": ["Against 15 barriers of small molecules on Ru, Rh, Ir and NiAl, derived from measurements (three are those of functionals that match molecular beams, one of them RPBE), the mean absolute error was 0.41 eV (46% of the mean size) in rev-vdW-DF2, 0.50 (55%) in r²SCAN+rVV10, 0.35 (39%) in optB88-vdW and 0.16 (18%) in RPBE. On average rev-vdW-DF2 put the 7 from the gas 0.56 eV (77%) too low, the 5 splittings on the surface 0.29 eV (31%) too low and the 3 recombinations 0.28 eV (22%) too high. In rev-vdW-DF2, 29 differences between them of over 0.2 eV (0.87 on average) were 58% off, and 86% had the right sign. So rev-vdW-DF2 missed our pass mark (0.2 eV and 25%, with differences under 50% off and 85% right in sign). RPBE met it. Trends between faces are barely tested. No measured case had a halogen, a precursor or a large ligand, or was on Mo or a silicide.", "In all 26 whole reactions that were checked against tabulated enthalpies (of metal halides, carbonyls and RuO₄), all four methods put the way from the gaseous precursor to the film too far uphill, by a mean 1.6 to 1.9 eV a molecule (47% to 57% of the mean size). Their spread doesn't show this error, and how it's shared among the steps is unknown.", "A random 162 steps were searched again on PET-MAD alone, about three times as hard and from another seed. In rev-vdW-DF2 its top was over 0.1 eV lower (about 14% of a typical barrier) in 24, and that much higher in 11. Only 10 of the lower ones were converged saddles that lead to the products, and those were at most 0.5 eV lower.", "As a test of the program alone, VASP made r²SCAN+rVV10 single points on the same structures for 1099 steps of smaller fragments without spin. Its barriers differed from our DFT code's by a mean 0.004 eV (0.6% of their mean size), and by at most 0.03."], "outcome": "On the lowest proposed path DFT found no saddle, and its start relaxed straight to the products. The top is no stationary point: DFT relaxed it with its reacting coordinates held where PET-MAD's path was highest, and with springs on any other bond within the adsorbate that was about to part. Its distances from the slab were held too, as a first relaxation slid away from that point or was otherwise unsound.", "top_above_the_reactants_eV": {"rev-vdW-DF2": 0.47, "r²SCAN+rVV10": 0.43, "optB88-vdW": 0.55, "RPBE": 0.65, "range": "0.22 eV, 42% of their mean size (0.12 eV without RPBE)"}, "rates": {"about": "By transition-state theory, at kT/h over the highest in free energy of the top and the two sides, with no tunnelling, diffusion or count of equivalent paths. Where two fragments meet, a constant is per site, and is to be multiplied by both coverages. The adsorbate's atoms vibrate harmonically on a rigid slab, with imaginary modes and those under 50 cm⁻¹ raised to that, which understates the entropy of what is loosely bound.", "°C": [200, 300, 400], "forward": {"rev-vdW-DF2_zero_point_change_to_the_top_eV": -0.02, "rev-vdW-DF2_prefactor_over_the_top_at_300_°C_per_s": "1.8e+11", "log10_rate_constant_per_s": {"rev-vdW-DF2": [6.4, 7.3, 7.8], "r²SCAN+rVV10": [6.8, 7.6, 8.1], "optB88-vdW": [5.6, 6.6, 7.3], "RPBE": [4.5, 5.7, 6.5], "range": [2.3, 1.9, 1.6], "range_without_RPBE": [1.2, 1.0, 0.8]}}, "backward": {"rev-vdW-DF2_zero_point_change_to_the_top_eV": 0.0, "rev-vdW-DF2_prefactor_over_the_top_at_300_°C_per_s": "2.6e+12", "log10_rate_constant_per_s": {"rev-vdW-DF2": [-0.2, 2.0, 3.5], "r²SCAN+rVV10": [-1.0, 1.3, 3.0], "optB88-vdW": [0.5, 2.6, 4.1], "RPBE": [1.5, 3.4, 4.7], "range": [2.5, 2.1, 1.7], "range_without_RPBE": [1.5, 1.3, 1.1]}}}, "in_rev-vdW-DF2": {"apart": {"Al(C2H5)3I*": "C to 1 Sc; I to 2 Al and 1 Sc", "Al(C2H5)2I*": "Al to 2 Al and 1 Sc; C to 1 Sc; H to 1 Sc; I to 1 Al and 1 Sc", "C2H5*": "C to 1 Al and 1 Sc; C to 1 Sc"}, "along_the_path": {"top": {"eV_against_the_top_on_the_structures_mesh": 0.0, "parting_Al1–C16_Å": 3.17, "bonded": "C to 1 Al and 1 Sc; C to 1 Sc; I to 1 Sc"}, "after": {"eV_against_the_top_on_the_structures_mesh": -0.04, "parting_Al1–C16_Å": 3.01, "bonded": "C to 1 Al and 1 Sc; C to 1 Sc; I to 1 Sc"}}, "at_the_top": {"bonds_to_the_slab_Å": {"C16–Al(s)": [2.12], "C16–Sc(s)": [2.72], "C19–Sc(s)": [2.54], "I23–Sc(s)": [3.1]}, "own_bonds_Å": {"Al1–C2": 1.96, "C2–C5": 1.54, "Al1–C9": 1.98, "C9–C12": 1.53, "C16–C19": 1.52, "Al1–I23": 2.59}, "bader_charge_e": -0.95, "bader_charges_e": {"Al1": 2.12, "C2": -0.67, "C5": 0.03, "C9": -0.69, "C12": -0.02, "C16": -0.63, "C19": -0.08, "I23": -0.75}, "work_function_eV": {"clean": 4.43, "with_it": 3.59}, "d_band_centre_of_the_bonded_atoms_when_clean_eV": 1.95, "largest_move_of_a_slab_atom_Å": 0.19, "wavenumbers_cm-1": "22 31 33 44 56 61 74 100 108 117 122 134 152 173 186 213 215 238 263 290 321 363 513 562 633 644 646 856 883 887 908 932 943 968 987 997 1081 1171 1172 1182 1188 1215 1321 1328 1333 1365 1374 1398 1424 1430 1448 1461 1468 1485 2687 2760 2788 2837 2872 2880 2918 2921 2927 2940 2963 2970 2972 2980 2991", "structure_Å": "Al1 0.00 0.00 3.69; C2 0.07 -1.27 5.19; H3 1.01 -1.85 5.12; H4 -0.75 -2.00 5.11; C5 0.01 -0.54 6.54; H6 0.07 -1.24 7.39; H7 0.83 0.18 6.66; H8 -0.93 0.02 6.65; C9 1.43 1.28 3.22; H10 1.54 1.91 4.13; H11 1.03 1.96 2.44; C12 2.81 0.75 2.81; H13 2.73 -0.04 2.03; H14 3.47 1.56 2.45; H15 3.34 0.26 3.65; C16 -0.46 -2.58 1.90; H17 -1.47 -2.49 2.34; H18 0.14 -1.68 2.21; C19 0.24 -3.81 2.46; H20 -0.29 -4.75 2.19; H21 0.30 -3.82 3.56; H22 1.31 -3.89 2.12; I23 -2.39 0.74 3.02; Sc(s) 0.51 -4.23 -0.03; Al(s) -0.89 -1.77 0.00; Sc(s) -2.35 0.74 -0.09"}}, "notes": ["Another path has a saddle in rev-vdW-DF2, at +0.24 eV from this top."], "run_times": ["a search for a fragment's poses with the learned potential PET-MAD (87 atoms): 698 s on 16 vCPUs (AMD EPYC).", "a search for a step's saddles with the learned potential PET-MAD, 2 runs (87 atoms): 4,797 to 5,520 s each on 16 vCPUs (Intel Xeon).", "rev-vdW-DF2 search for a saddle and its ends in our DFT code, with the learned potential PET-MAD choosing the steps, 5 runs (87 atoms): 154 to 3,985 s each on 16 vCPUs (AMD EPYC, Intel Xeon).", "rev-vdW-DF2 relaxation of a slab in our DFT code (64 atoms): 17 s on 16 vCPUs (AMD EPYC).", "rev-vdW-DF2 single point on a slab in our DFT code, with a search for lower electronic states, 3 runs (64 to 87 atoms): 16 to 343 s each on 16 vCPUs (AMD EPYC, Intel Xeon).", "r²SCAN+rVV10 single point on a slab in our DFT code, with a search for lower electronic states, 2 runs (64 to 87 atoms): 87 to 228 s each on 16 vCPUs (AMD EPYC, Intel Xeon).", "optB88-vdW single point on a slab in our DFT code, with a search for lower electronic states, 2 runs (64 to 87 atoms): 23 to 134 s each on 16 vCPUs (AMD EPYC, Intel Xeon).", "RPBE single point on a slab in our DFT code, with a search for lower electronic states, 2 runs (64 to 87 atoms): 19 to 23 s each on 16 vCPUs (AMD EPYC).", "searches for saddles and their ends with a learned potential, and not DFT (87 atoms): 28 s on one shared H100.", "rev-vdW-DF2 relaxation of a held top in our DFT code, with the learned potential PET-MAD choosing the steps, 2 runs (87 atoms): 81 to 345 s each on 16 vCPUs (AMD EPYC, Intel Xeon).", "rev-vdW-DF2 force constants of an adsorbate by finite differences in our DFT code, 4 runs (87 atoms): 283 to 675 s each on 16 vCPUs (AMD EPYC, Intel Xeon)."]}